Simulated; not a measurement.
{"formula": "CaLa2Cu2O6", "space_group": "I4/mmm", "property": "vacancy", "of": {"defect": "O vacancy", "site": ["O", "8g", 0, 0.5, 0.0819], "charge": 0}, "method": {"name": "r²SCAN supercell, relaxed in a fixed cell", "program": "dft", "known_error": "In 25 pure metals the vacancy's energy was 0.3 eV from the measured one on average and up to 1.1 eV off, and O's in twelve oxides 0.8 eV and up to 1.9; no alloy or metallic compound was checked, and of magnetic compounds only two oxides, whose O vacancies were 0.3 and 0.9 eV too high."}, "notes": ["It is in an antiferromagnetic supercell of 88 atoms that repeats every 10.8 Å.", "In the compound the chemical potential of O is at most its element's, and wherever it is lower, the vacancy costs less by as much.", "Only the neutral defect was calculated, though in a crystal with a gap a charged one may cost less.", "An element's sites are numbered in the order in which the structure lists them.", "The remaining notes are on the crystal's structure and ground state.", "r²SCAN can choose the wrong magnetic order, or give one to a crystal that really has none."], "caution": "The crystal's structure or ground state is in some doubt; see the notes after the results.", "structure": {"cell": {"a": 3.81, "c": 19.348}, "sites": [["Ca", "2a", 0, 0, 0], ["La", "4e", 0, 0, 0.1748], ["Cu", "4e", 0, 0, 0.4195], ["O", "4e", 0, 0, 0.2952], ["O", "8g", 0, 0.5, 0.0819]], "relaxed_in": "r²SCAN", "starting_structure": "a calculated one from the Open Quantum Materials Database"}, "values": {"formation_energy_with_its_atom_put_in_its_element_eV": 3.04, "the_same_with_no_atom_moved_eV": 3.59, "element_as": "O₂ molecules", "change_of_net_moment_muB": 0.0}, "ground_state": {"method": "r²SCAN", "program": "dft", "energy_above_hull_meV_per_atom": 9, "magnetic_order": "antiferromagnetic"}, "notes_on_the_results": {"notes": ["Of the sites that DFT relaxed, the cheapest is O2.", "Relaxing moves the nearest atoms: 2 Cu by 0.15 Å inwards. The only distance that shortens by 0.4 Å or more, to under 3.6 Å, is O–O, from 3.81 to 3.41 Å.", "The crystal's gap in r²SCAN is 0.65 eV, and the vacancy leaves 2.0 electrons in it, about 0.2 eV above the valence band.", "The vacancy is set against the supercell relaxed without it, which lies 0.06 eV under the undistorted crystal. A learned potential (PET-OMat) gave DFT its first guess. It finds the crystal itself ready to distort, as DFT does, so it didn't look for other minima, and one may be lower. A further site was relaxed only with that potential, which can't rule out O1.", "The remaining notes are on the crystal's structure and ground state.", "Without a U, the gap in r²SCAN of a compound with moments on an open d shell can be several times too narrow."]}, "run_times": {"this_property": ["The learned potential PET-OMat, relaxations of a supercell with a vacancy (87 atoms, 2 defect positions): 79 s on 16 vCPUs (AMD EPYC).", "r²SCAN relaxation in a fixed cell, 2 runs (15 k-points, spin-polarised): 2.5 min (87 atoms, 6 steps) and 4.0 min (88 atoms, 4 steps) on 16 vCPUs.", "r²SCAN single point, 4 runs (spin-polarised): from 14 s (22 atoms, 192 k-points) to 6.0 min (88 atoms, 48 k-points) on 16 vCPUs (AMD EPYC), summing to 13 min.", "r²SCAN single point (22 atoms, 60 k-points, spin-polarised): 21 s on 4 vCPUs (AMD EPYC).", "Together these used 5.5 vCPU-hours.", "Its runs, timed or not, include those on the perfect crystal, but not any shared ones behind its element's energy."]}}